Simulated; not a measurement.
{"formula": "Fe2Al9Si4O24", "space_group": "C2/m", "property": "phonon spectrum", "method": {"name": "harmonic phonons by finite displacements in r²SCAN+U", "program": "Our DFT code for the forces and phonopy 4.13 for the interpolation, with our own scripts for the force constants and sums", "known_error": "In our tests of r²SCAN, 11 of 136 crystals with a measured structure had an imaginary mode, and in 7 crystals whose lowest mode was at 20i to 73i cm⁻¹, VASP's lay within 9 cm⁻¹ of it."}, "notes": ["The force constants are from frozen waves at 6 distinct wavevectors, on a superlattice that is at least 11 Å across.", "The zone's boundary is listed only where a wave doubles the cell.", "The dispersion's lines are in the reciprocal axes of the conventional cell, and run from Γ up to the wave that doubles the primitive cell. A point with * is interpolated, which is least sure for the lowest branches, and can make a real mode imaginary. Without the LO–TO splitting, its longitudinal modes may be too low at ζ = 0, and any interpolated point is less sure. Only the lowest and the highest modes are listed, and … stands for the rest.", "A negative frequency is an imaginary one.", "Wavevectors q are in the reciprocal axes of the conventional cell. After ≡ comes the shortest equivalent one.", "The remaining notes are on the crystal's structure and ground state.", "In our tests on oxides, the gap in r²SCAN with a U missed measured ones by 0.5 eV on average, and was about as often too wide as too narrow.", "r²SCAN+U can choose the wrong magnetic order, or give one to a crystal that really has none."], "caution": "Some of these results are doubtful; see the notes after them.", "structure": {"cell": {"a": 7.791, "b": 16.629, "c": 5.648, "beta": 90.62}, "sites": [["Fe", "4i", 0.3839, 0, 0.2557], ["Al", "2a", 0, 0, 0], ["Al", "4g", 0, 0.3238, 0], ["Al", "4h", 0, 0.3233, 0.5], ["Al", "8j", 0.2394, 0.087, 0.7369], ["Si", "8j", 0.133, 0.1646, 0.2429], ["O", "4i", 0.2333, 0, 0.9664], ["O", "4i", 0.2629, 0, 0.537], ["O", "8j", 0.0004, 0.088, 0.768], ["O", "8j", 0.0214, 0.2485, 0.25], ["O", "8j", 0.0213, 0.3986, 0.2482], ["O", "8j", 0.2439, 0.3384, 0.9887], ["O", "8j", 0.2465, 0.339, 0.5183]], "relaxed_in": "r²SCAN+U (U = 2.5 eV on Fe)", "starting_structure": "a calculated one from the Alexandria database"}, "values": {"has_imaginary_modes": true, "most_imaginary_frequency_cm-1": -371, "most_imaginary_at": "q = (1/2, 1/2, 1/2)", "highest_frequency_cm-1": 1012, "optical_frequencies_at_gamma_cm-1": [-152, 124, 152, 162, 168, 170, 172, 203, 214, 236, 236, 247, 248, 258, 266, 273, 278, 285, 286, 293, 297, 300, 305, 312, 313, 321, 321, 330, 344, 346, 352, 352, 353, 356, 367, 368, 369, 381, 394, 395, 408, 408, 409, 414, 416, 417, 421, 426, 428, 430, 433, 445, 445, 445, 456, 463, 485, 487, 490, 496, 503, 504, 520, 523, 524, 526, 538, 538, 540, 556, 559, 560, 563, 566, 576, 577, 582, 582, 595, 600, 609, 614, 619, 620, 623, 624, 638, 642, 646, 649, 652, 661, 665, 680, 706, 706, 736, 782, 879, 879, 883, 899, 909, 910, 919, 919, 920, 927, 928, 935, 951, 961, 980, 1002], "frequencies_at_zone_boundary_cm-1": {"q = (1/2, 1/2, 1/2)": [-371, -82, 141, 142, 146, 149, 158, 170, 190, 200, 205, 208, 223, 224, 237, 239, 245, 252, 260, 261, 271, 274, 281, 284, 303, 305, 312, 315, 322, 329, 332, 336, 344, 345, 348, 353, 365, 369, 379, 388, 394, 394, 398, 402, 405, 412, 418, 419, 424, 424, 427, 429, 442, 444, 445, 452, 458, 461, 465, 470, 478, 484, 487, 492, 495, 498, 513, 514, 521, 525, 533, 536, 542, 552, 554, 555, 565, 569, 571, 576, 576, 586, 592, 604, 605, 609, 614, 615, 618, 632, 645, 653, 653, 657, 677, 679, 680, 685, 688, 728, 741, 883, 883, 895, 896, 901, 905, 917, 918, 923, 924, 926, 934, 989, 990, 998, 1001], "q = (1, 0, 1/2) ≡ (0, 1, 1/2)": [-369, -125, 145, 150, 151, 173, 174, 190, 193, 202, 206, 210, 216, 221, 222, 245, 251, 256, 262, 279, 279, 280, 285, 288, 304, 304, 306, 309, 320, 320, 322, 327, 335, 342, 343, 357, 362, 371, 374, 378, 380, 386, 391, 391, 397, 403, 413, 414, 414, 420, 441, 444, 447, 452, 454, 454, 458, 460, 471, 477, 482, 494, 495, 497, 502, 506, 517, 520, 525, 528, 534, 536, 539, 550, 552, 553, 560, 563, 564, 578, 583, 591, 595, 597, 598, 604, 616, 618, 623, 628, 641, 655, 655, 657, 669, 673, 678, 685, 702, 723, 739, 886, 889, 897, 900, 900, 905, 906, 912, 914, 915, 946, 950, 978, 988, 994, 999], "q = (0, 0, 1/2)": [-349, -112, 124, 136, 141, 162, 162, 173, 190, 196, 208, 221, 237, 243, 246, 249, 251, 254, 260, 263, 274, 277, 277, 284, 299, 303, 303, 317, 319, 321, 326, 334, 348, 349, 351, 352, 357, 359, 361, 365, 381, 381, 390, 395, 399, 404, 411, 416, 422, 432, 433, 439, 440, 454, 458, 459, 465, 471, 475, 476, 478, 488, 496, 498, 510, 512, 514, 514, 519, 530, 534, 536, 537, 542, 547, 549, 550, 559, 568, 571, 580, 595, 600, 600, 604, 612, 616, 625, 635, 636, 636, 637, 656, 665, 672, 676, 678, 680, 696, 722, 741, 877, 882, 893, 896, 901, 902, 904, 906, 936, 939, 944, 949, 972, 984, 993, 999], "q = (1/2, 1/2, 0)": [-108, 92, 123, 131, 135, 150, 159, 168, 169, 181, 204, 207, 212, 223, 226, 231, 237, 256, 256, 270, 274, 280, 281, 295, 299, 303, 305, 314, 315, 327, 332, 337, 339, 351, 352, 362, 368, 374, 375, 379, 380, 390, 397, 398, 405, 407, 411, 412, 416, 430, 433, 433, 435, 442, 447, 455, 461, 466, 476, 477, 482, 494, 498, 501, 508, 510, 516, 520, 530, 530, 535, 544, 550, 551, 559, 561, 568, 571, 572, 580, 581, 588, 597, 607, 610, 616, 620, 620, 625, 632, 638, 642, 645, 648, 660, 668, 672, 680, 728, 754, 765, 883, 885, 893, 894, 906, 914, 917, 918, 922, 924, 928, 929, 938, 961, 1003, 1011], "q = (1, 0, 0) ≡ (0, 1, 0)": [-94, 81, 95, 115, 130, 135, 169, 170, 184, 191, 196, 206, 211, 238, 240, 241, 248, 256, 256, 269, 271, 286, 290, 290, 293, 301, 310, 313, 314, 333, 336, 339, 349, 354, 360, 363, 367, 375, 375, 378, 386, 386, 388, 391, 397, 403, 409, 410, 412, 422, 430, 430, 434, 438, 443, 449, 457, 462, 476, 480, 483, 490, 494, 497, 499, 512, 514, 523, 532, 534, 539, 542, 542, 543, 554, 556, 562, 572, 575, 578, 589, 589, 594, 601, 610, 615, 627, 634, 635, 640, 647, 649, 653, 654, 662, 666, 677, 687, 736, 738, 743, 881, 890, 892, 895, 901, 911, 913, 922, 925, 928, 933, 954, 957, 962, 963, 994]}, "dispersion_cm-1": {"(ζ, 0, 0)": {"ζ = 0": [-152, 0, 0, 0, 124, 152, 162, 168, 170, 172, 203, 214, 235, 236, 247, 248, 258, "…", 935, 951, 961, 980, 1002], "ζ = 1/2*": [-107, 101, 122, 126, 141, 142, 154, 164, 164, 188, 190, 205, 214, 225, 236, "…", 933, 936, 961, 1006, 1008], "ζ = 1": [-94, 81, 95, 115, 130, 135, 169, 170, 184, 191, 197, 206, 211, 238, 240, "…", 954, 957, 962, 963, 994]}, "(0, ζ, 0)": {"ζ = 0": [-152, 0, 0, 0, 124, 152, 162, 168, 170, 172, 203, 214, 235, 236, 247, 248, 258, "…", 935, 951, 961, 980, 1002], "ζ = 1/2*": [-126, 45, 58, 93, 129, 132, 153, 169, 179, 182, 204, 209, 231, 236, 245, "…", 935, 953, 962, 977, 998], "ζ = 1": [-94, 81, 95, 115, 130, 135, 169, 170, 184, 191, 197, 206, 211, 238, 240, "…", 954, 957, 962, 963, 994]}, "(0, 0, ζ)": {"ζ = 0": [-152, 0, 0, 0, 124, 152, 162, 168, 170, 172, 203, 214, 235, 236, 247, 248, 258, "…", 935, 951, 961, 980, 1002], "ζ = 1/4*": [-258, 67, 89, 116, 132, 154, 168, 183, 193, 193, 197, 213, 232, 233, 241, "…", 949, 962, 969, 992, 992], "ζ = 1/2": [-349, -112, 124, 136, 141, 162, 162, 173, 190, 196, 208, 221, 237, 243, 246, "…", 949, 972, 984, 993, 999]}}, "density_of_states": {"bin_width_cm-1": 100, "percent_of_modes": [1, 7, 13, 16, 17, 16, 13, 2, 4, 9, 1], "percent_imaginary": 1.0}, "mean_frequency_cm-1": null, "zero_point_energy_meV_per_atom": null, "vibrational_entropy_J_per_K_mol_atoms": null, "isochoric_heat_capacity_J_per_K_mol_atoms": null}, "ground_state": {"method": "r²SCAN+U", "program": "our DFT code", "energy_above_hull_meV_per_atom": 13, "magnetic_order": "antiferromagnetic"}, "notes_on_the_results": {"notes": ["With so small a gap the electrons are smeared by 0.15 eV, as a metal's are, which can put some of them across it.", "The band gap in r²SCAN+U is too small for Born charges, so the LO–TO splitting is left out near Γ, and the top of each band of modes may be too low. So may the highest frequency, and any gap between the bands may be too wide or not be real.", "There are imaginary modes at 6 of the 6 wavevectors that were calculated. The lowest calculated mode is 371i cm⁻¹ at q = (1/2, 1/2, 1/2). It has 83% of its kinetic energy on O and 10% on Al. O moves furthest. So the crystal, as calculated, would distort at 0 K.", "The sums over the modes don't count as values, since they need every mode to be real. With every imaginary mode, which is 1.0% of all, taken as a real one of the same size, the sums over the zone give a mean frequency of 497 cm⁻¹, a zero-point energy of 92.3 meV per atom, and at 298 K an entropy of 11.8 and a heat capacity of 15.9 J/(K·mol of atoms). The lowest gap in the spectrum runs from 784 to 877 cm⁻¹.", "The forces are those of its calculated antiferromagnetic order at 0 K."]}, "run_times": {"this_property": ["Our DFT code, r²SCAN+U single point, 285 runs (spin-polarised): from 4.6 min (78 atoms, 64 k-points) to 57 min (156 atoms, 32 k-points) on 16 vCPUs, summing to 105 h.", "phonopy, phonon spectrum and thermal properties from given force constants (39 atoms): 5 s on 4 vCPUs (Intel Xeon).", "phonopy, phonon density of states from given force constants (39 atoms): 2 s on 4 vCPUs (Intel Xeon).", "phonopy, phonon dispersion from given force constants (39 atoms): 1 s on 4 vCPUs (Intel Xeon).", "Together these used 1682 vCPU-hours."]}}